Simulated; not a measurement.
{"series": "Wet etching of Si(GeH₃)(OH)₂–GeH₃, with 2 further water molecules", "what_changes": "the etchant", "about": "These values are gathered from the members' own records, and the series may have further members that aren't given here. A pair of members is compared in the methods that have both. The methods disagree on it if two put it in opposite orders, each by more than any stated margin, and it's otherwise too close to tell if one is within that margin. Signs are counted likewise. A percentage is null where the mean size is within the margin. Agreement between methods doesn't show that they're right.", "quantities": [{"quantity": "the free-energy barrier at 25 °C, in kJ/mol, as the largest rise from the separate reactants, their complex or an intermediate", "methods_and_checks": ["Each cluster is a free molecule, whose name gives the bond that breaks after a dash, or as atoms 1 and 2 of its SMILES, and one step's rate isn't a film's etch rate. The functionals' values are def2-TZVPD single points by PySCF 2.15.1, in SMD water unless another continuum is named, on B3LYP-D4's structures, which a learned potential proposed, and with B3LYP-D4's vibrations. Any CCSD(T) is Psi4 1.11's DLPNO, with MP2's correction to the basis limit and ωB97M-V's solvation. The separate reactants are the cluster alone, and the etchant with its waters, each at 1 mol/L but for water, which is pure. Every method's barrier is along the path whose top is the lowest found by ωB97M-V, though it may start from a minimum beside that path, and every method's highest free energy is on that same path, which needn't be the lowest by the other methods. These calculations missed their check against measurements. ωB97M-V's barriers are 13 kJ/mol (17%) off on average for molecules in water, and order 49 of 53 clearly different pairs rightly, but its differences are about as far off as the measured ones are large. Against films' etch rates it's 27 kJ/mol (30%) off for Si, Ge and their compounds, and 44 (54%) too low for metals' oxides. It orders only 24 of 35 clear pairs of films rightly, and wrongly makes nitride faster than silica in dilute HF, and Ge slower than Si in H₂O₂.", {"for": ["OH⁻"], "about": "Water's own path also runs in such a bath, so a barrier above water's doesn't mean that this etchant slows the step."}, {"for": ["H₂O₂, as an oxidant", "HO₂⁻, as an oxidant"], "about": "In our oxidations by peroxides, ωB97M-V is on average 14 kJ/mol (about 12% of the barrier) above CCSD(T) at 100 highest saddles whose O–O is over 1.7 Å, by up to 49, but on average level with it at 292 shorter ones. So a barrier with a long O–O is probably too high, and its choice between two mechanisms with unlike O–O lengths is unreliable."}, {"for": ["H₂O₂, as an oxidant", "HO₂⁻, as an oxidant"], "about": "The products' complex is the lowest oxidised form that was found, which may lie further steps beyond the last saddle."}], "members": [{"member": "water", "note": "Associative.", "ωB97M-V": 79.5, "PBE0-D3(BJ)": 73.8, "r²SCAN-D4": 65.9, "LC-ωPBE-D3(BJ)": 90.9, "ωB97M-V in C-PCM": 84.6}, {"member": "OH⁻", "note": "Associative.", "ωB97M-V": 51.9, "PBE0-D3(BJ)": 58.6, "r²SCAN-D4": 55.7, "LC-ωPBE-D3(BJ)": 53.5, "ωB97M-V in C-PCM": 50.2}, {"member": "HF", "note": "Associative.", "ωB97M-V": 63.9, "PBE0-D3(BJ)": 68.0, "r²SCAN-D4": 56.7, "LC-ωPBE-D3(BJ)": 86.8, "ωB97M-V in C-PCM": 75.4}, {"member": "F⁻", "note": "Associative.", "ωB97M-V": 18.7, "PBE0-D3(BJ)": 29.8, "r²SCAN-D4": 24.5, "LC-ωPBE-D3(BJ)": 34.5, "ωB97M-V in C-PCM": 16.4}, {"member": "HF₂⁻", "note": "Associative.", "ωB97M-V": 56.1, "PBE0-D3(BJ)": 60.6, "r²SCAN-D4": 51.4, "LC-ωPBE-D3(BJ)": 69.7, "ωB97M-V in C-PCM": 53.6}, {"member": "H₂O₂, as an oxidant", "note": "Oxidation in several steps. Its record lists a doubt.", "ωB97M-V": 108.2, "LC-ωPBE-D3(BJ)": 114.6, "ωB97M-V in C-PCM": 107.6}, {"member": "HO₂⁻, as an oxidant", "note": "Oxidation in several steps. Its record lists a doubt.", "ωB97M-V": 29.7, "PBE0-D3(BJ)": 35.9, "r²SCAN-D4": 37.0, "LC-ωPBE-D3(BJ)": 40.8, "ωB97M-V in C-PCM": 42.8}]}, {"quantity": "the path's highest free energy above the separate reactants at 25 °C, in kJ/mol", "methods_and_checks": ["Each cluster is a free molecule, whose name gives the bond that breaks after a dash, or as atoms 1 and 2 of its SMILES, and one step's rate isn't a film's etch rate. The functionals' values are def2-TZVPD single points by PySCF 2.15.1, in SMD water unless another continuum is named, on B3LYP-D4's structures, which a learned potential proposed, and with B3LYP-D4's vibrations. Any CCSD(T) is Psi4 1.11's DLPNO, with MP2's correction to the basis limit and ωB97M-V's solvation. The separate reactants are the cluster alone, and the etchant with its waters, each at 1 mol/L but for water, which is pure. Every method's barrier is along the path whose top is the lowest found by ωB97M-V, though it may start from a minimum beside that path, and every method's highest free energy is on that same path, which needn't be the lowest by the other methods. These calculations missed their check against measurements. ωB97M-V's barriers are 13 kJ/mol (17%) off on average for molecules in water, and order 49 of 53 clearly different pairs rightly, but its differences are about as far off as the measured ones are large. Against films' etch rates it's 27 kJ/mol (30%) off for Si, Ge and their compounds, and 44 (54%) too low for metals' oxides. It orders only 24 of 35 clear pairs of films rightly, and wrongly makes nitride faster than silica in dilute HF, and Ge slower than Si in H₂O₂.", {"for": ["OH⁻"], "about": "Water's own path also runs in such a bath, so a barrier above water's doesn't mean that this etchant slows the step."}, {"for": ["H₂O₂, as an oxidant", "HO₂⁻, as an oxidant"], "about": "In our oxidations by peroxides, ωB97M-V is on average 14 kJ/mol (about 12% of the barrier) above CCSD(T) at 100 highest saddles whose O–O is over 1.7 Å, by up to 49, but on average level with it at 292 shorter ones. So a barrier with a long O–O is probably too high, and its choice between two mechanisms with unlike O–O lengths is unreliable."}, {"for": ["H₂O₂, as an oxidant", "HO₂⁻, as an oxidant"], "about": "The products' complex is the lowest oxidised form that was found, which may lie further steps beyond the last saddle."}], "members": [{"member": "water", "ωB97M-V": 79.5, "PBE0-D3(BJ)": 73.8, "r²SCAN-D4": 65.9, "LC-ωPBE-D3(BJ)": 90.9, "ωB97M-V in C-PCM": 84.6}, {"member": "OH⁻", "ωB97M-V": 27.9, "PBE0-D3(BJ)": 31.7, "r²SCAN-D4": 24.8, "LC-ωPBE-D3(BJ)": 34.6, "ωB97M-V in C-PCM": 14.8}, {"member": "HF", "ωB97M-V": 63.9, "PBE0-D3(BJ)": 68.0, "r²SCAN-D4": 56.7, "LC-ωPBE-D3(BJ)": 86.8, "ωB97M-V in C-PCM": 75.4}, {"member": "F⁻", "ωB97M-V": 18.7, "PBE0-D3(BJ)": 26.5, "r²SCAN-D4": 16.3, "LC-ωPBE-D3(BJ)": 34.5, "ωB97M-V in C-PCM": 14.2}, {"member": "HF₂⁻", "ωB97M-V": 56.1, "PBE0-D3(BJ)": 60.6, "r²SCAN-D4": 51.4, "LC-ωPBE-D3(BJ)": 69.7, "ωB97M-V in C-PCM": 53.6}, {"member": "H₂O₂, as an oxidant", "ωB97M-V": 108.2, "LC-ωPBE-D3(BJ)": 114.6, "ωB97M-V in C-PCM": 107.6}, {"member": "HO₂⁻, as an oxidant", "ωB97M-V": 24.9, "PBE0-D3(BJ)": 25.9, "r²SCAN-D4": 21.1, "LC-ωPBE-D3(BJ)": 40.8, "ωB97M-V in C-PCM": 25.0}]}, {"quantity": "the free energy of the whole reaction with the neutral reagent, between separate molecules with no explicit water at 25 °C, in kJ/mol", "methods_and_checks": ["Each cluster is a free molecule, whose name gives the bond that breaks after a dash, or as atoms 1 and 2 of its SMILES, and one step's rate isn't a film's etch rate. The functionals' values are def2-TZVPD single points by PySCF 2.15.1, in SMD water unless another continuum is named, on B3LYP-D4's structures, which a learned potential proposed, and with B3LYP-D4's vibrations. Any CCSD(T) is Psi4 1.11's DLPNO, with MP2's correction to the basis limit and ωB97M-V's solvation. The separate reactants are the cluster alone, and the etchant with its waters, each at 1 mol/L but for water, which is pure.", "Against eight measured equilibria, ωB97M-V's net reactions are 28 kJ/mol (109%) too favourable for the four in which HF replaces a borate's OH, and 6 (47%) off on average for the rest.", {"for": ["HF"], "about": "Against the NBS tables (Wagman et al., J. Phys. Chem. Ref. Data 11, Suppl. 2, 1982), ωB97M-V in SMD hydrates a lone HF 14 kJ/mol (43%) too weakly, and a water 4 kJ/mol (16%) too strongly, which by itself makes the side with HF too high."}], "members": [{"member": "water", "ωB97M-V": -110.1, "PBE0-D3(BJ)": -94.5, "r²SCAN-D4": -108.8, "LC-ωPBE-D3(BJ)": -100.9, "CCSD(T)": -106.2, "ωB97M-V in C-PCM": -114.1}, {"member": "HF", "ωB97M-V": -146.1, "PBE0-D3(BJ)": -128.3, "r²SCAN-D4": -145.7, "LC-ωPBE-D3(BJ)": -135.7, "CCSD(T)": -141.7, "ωB97M-V in C-PCM": -146.4}, {"member": "H₂O₂, as an oxidant", "ωB97M-V": -470.1, "PBE0-D3(BJ)": -449.2, "r²SCAN-D4": -461.9, "LC-ωPBE-D3(BJ)": -463.4, "CCSD(T)": -476.9, "ωB97M-V in C-PCM": -467.3}], "agreement": {"margin": 4.0, "all methods": {"on_each_member's_sign": {"agree": 3, "disagree": 0}, "on_each_pair's_order": {"agree": 3, "disagree": 0}}, "PBE0-D3(BJ) against ωB97M-V": {"on_each_member's_sign": {"agree": 3, "disagree": 0}, "on_each_pair's_order": {"agree": 3, "disagree": 0}, "mean_difference": 18.1, "mean_absolute_difference_as_percent_of_the_mean_size": 7.5, "mean_absolute_difference_in_changes_between_members_as_percent_of_their_mean_size": 1.5}, "r²SCAN-D4 against ωB97M-V": {"on_each_member's_sign": {"agree": 3, "disagree": 0}, "on_each_pair's_order": {"agree": 3, "disagree": 0}, "mean_difference": 3.3, "mean_absolute_difference_as_percent_of_the_mean_size": 1.4, "mean_absolute_difference_in_changes_between_members_as_percent_of_their_mean_size": 2.2}, "LC-ωPBE-D3(BJ) against ωB97M-V": {"on_each_member's_sign": {"agree": 3, "disagree": 0}, "on_each_pair's_order": {"agree": 3, "disagree": 0}, "mean_difference": 8.77, "mean_absolute_difference_as_percent_of_the_mean_size": 3.6, "mean_absolute_difference_in_changes_between_members_as_percent_of_their_mean_size": 1.0}, "CCSD(T) against ωB97M-V": {"on_each_member's_sign": {"agree": 3, "disagree": 0}, "on_each_pair's_order": {"agree": 3, "disagree": 0}, "mean_difference": 0.5, "mean_absolute_difference_as_percent_of_the_mean_size": 2.1, "mean_absolute_difference_in_changes_between_members_as_percent_of_their_mean_size": 3.1}, "ωB97M-V in C-PCM against ωB97M-V": {"on_each_member's_sign": {"agree": 3, "disagree": 0}, "on_each_pair's_order": {"agree": 3, "disagree": 0}, "mean_difference": -0.5, "mean_absolute_difference_as_percent_of_the_mean_size": 1.0, "mean_absolute_difference_in_changes_between_members_as_percent_of_their_mean_size": 1.9}}}]}